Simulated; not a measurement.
{"material": "amorphous ZrO₂", "defect": "Bi in place of Zr", "method": "These results are calculated by density functional theory, in the hybrid HSE06 unless a key names another functional. The film is modelled by 6 periodic cells, with no surface, which were chosen from 12 for a low energy and a wide gap. First the learned potential PET-MAD-S 1.6 quenched them from the melt at about 70 K/ps, with springs to keep hot anions from pairing. r²SCAN then aged each by keeping whichever of over 100 local disturbances lowered it, and r²SCAN+rVV10 relaxed it to zero stress. Plain r²SCAN then relaxed its atoms once more. Each site is a random Zr atom of a cell. The film only relaxes about the defect, and isn't melted or annealed with it, so an impurity that was there during growth may be bonded otherwise. Our plane-wave PAW DFT code relaxed each charge at fixed volume and spin, first in r²SCAN (500 eV) from distorted starts and from the neighbouring charges' structures, and then in HSE06 (450 eV) from the best of those, at Γ. Spin–orbit coupling and zero-point motion are left out. Charged cells have Kumagai and Oba's correction, and vertical levels that of Gake et al., both in our own code, with the film's dielectric constants from perturbation theory in r²SCAN, at Γ in one to three of its cells.", "known_error": "In our tests, mostly on vacancies, H and main-group guests in oxides and nitrides, a site's thermodynamic level in HSE06 moved by 0.05 eV in VASP at the same structures (root mean square), by 0.2 in a cell four times as large, and by 0.2 with 60% more starts, which moved a mean of six sites by 0.1. Most hardly moved, and a few by 1 eV or more. Those starts moved HSE06's vertical levels by 0.4 eV, and formation energies in both HSE06 and r²SCAN by 0.2, apart from two sites in Si₃N₄. Where we compared them, HSE06's gaps of such cells lay from about 1.5 eV under measured ones (SiO₂ and AlN) to about 1 over (Nb₂O₅), so whether a level near an edge is in a real film's gap isn't settled.", "check_against_measurements": "In HSE06, eleven vertical levels in amorphous oxides were 0.9 eV from measured absorption, photoemission and detrapping energies (root mean square), which misses our bar of 0.6, though an absorption also has the attraction that these leave out. The error in a change was 1.2 eV, against 2.1 for predicting none. HSE06's thermodynamic levels in two silicate glasses failed against redox potentials in melts: under 80% of pairs were in order, and changes were worse than predicting none. A melt compensates each charge and these cells don't, and the errors follow the defect's charge, by about 1 eV for each unit.", "definitions": "A level is the Fermi level at which two relaxed charges are equal in energy, whatever barrier lies between them. A vertical level keeps the atoms of its first charge, and has no attraction between electron and hole. Each method's edges are its own highest filled and lowest empty levels of the same cell with nothing added. They can be tail states, and they and the film's own traps can lie on the miscoordinated atoms that a fast quench leaves. U is the level at which a charge gains an electron less that at which it loses one. It is given only at sites where every carrier is on or beside the defect, and the spin on the Bi changes in both steps with no bond between anions made or broken, so its mean needn't be the difference of the mean levels. A carrier counts as spread if under about half of it lies in a sphere of 15 atoms' volume. So small a cell can't hold a shallow, hydrogen-like state. A state with no unpaired electron is spin-restricted. Each method has its own state of each charge, which is the lowest that it found, except that one with a spread carrier has to be 0.7 eV lower to count, and one with a carrier trapped elsewhere 0.5 eV. Charges that weren't tried can be lower, as the film itself can trap further carriers. A bond is any contact within 0.45 Å of the covalent radii's sum that no third atom bridges at over 80°. Formation energies have the Fermi level at the method's own valence edge, and exchange atoms with rhombohedral Bi and ω-Zr. They leave out what the glass itself gained, where undoing the defect shows a gain. If the Bi held all the change, its formal valence would be the charge plus 4.", "charges_tried": ["+1", "0", "−1", "−2"], "sites": 6, "levels": [{"charges": "+1/0", "above_valence_edge_in_hse06_ev": {"mean": 1.9, "standard_deviation": 0.34, "sites": 6}, "below_conduction_edge_in_hse06_ev": {"mean": 3.31, "standard_deviation": 0.32, "sites": 6}, "above_valence_edge_by_site_in_hse06_ev": [1.84, 2.13, 2.39, 1.56, 1.96, 1.52], "above_valence_edge_in_r2scan_ev": {"mean": 1.12, "standard_deviation": 0.31, "sites": 6}}, {"charges": "0/−1", "above_valence_edge_in_hse06_ev": {"mean": 1.53, "standard_deviation": 0.29, "sites": 6}, "below_conduction_edge_in_hse06_ev": {"mean": 3.68, "standard_deviation": 0.28, "sites": 6}, "above_valence_edge_by_site_in_hse06_ev": [1.48, 1.82, 1.94, 1.3, 1.41, 1.23], "above_valence_edge_in_r2scan_ev": {"mean": 0.89, "standard_deviation": 0.25, "sites": 6}}, {"charges": "−1/−2", "above_valence_edge_in_hse06_ev": {"mean": 4.73, "standard_deviation": 0.31, "sites": 6}, "below_conduction_edge_in_hse06_ev": {"mean": 0.48, "standard_deviation": 0.24, "sites": 6}, "above_valence_edge_by_site_in_hse06_ev": [4.76, 4.65, 4.58, 4.26, 5.02, 5.1], "above_valence_edge_in_r2scan_ev": {"mean": 3.88, "standard_deviation": 0.27, "sites": 6}}, {"charges": "+1/−1", "above_valence_edge_in_hse06_ev": {"mean": 1.72, "standard_deviation": 0.31, "sites": 6}, "below_conduction_edge_in_hse06_ev": {"mean": 3.49, "standard_deviation": 0.3, "sites": 6}, "above_valence_edge_by_site_in_hse06_ev": [1.66, 1.98, 2.16, 1.43, 1.69, 1.37], "above_valence_edge_in_r2scan_ev": {"mean": 1.01, "standard_deviation": 0.27, "sites": 6}}], "vertical_levels": [{"from_charge": "+1", "to_charge": "0", "above_valence_edge_in_hse06_ev": {"mean": 3.2, "standard_deviation": 0.37, "sites": 6}, "below_conduction_edge_in_hse06_ev": {"mean": 2.01, "standard_deviation": 0.35, "sites": 6}, "above_valence_edge_by_site_in_hse06_ev": [3.18, 3.4, 3.7, 2.84, 3.35, 2.72]}, {"from_charge": "0", "to_charge": "+1", "above_valence_edge_in_hse06_ev": {"mean": 0.75, "standard_deviation": 0.3, "sites": 6}, "below_conduction_edge_in_hse06_ev": {"mean": 4.46, "standard_deviation": 0.28, "sites": 6}, "above_valence_edge_by_site_in_hse06_ev": [0.67, 1.0, 1.19, 0.41, 0.75, 0.48]}, {"from_charge": "0", "to_charge": "−1", "above_valence_edge_in_hse06_ev": {"mean": 2.61, "standard_deviation": 0.32, "sites": 6}, "below_conduction_edge_in_hse06_ev": {"mean": 2.6, "standard_deviation": 0.32, "sites": 6}, "above_valence_edge_by_site_in_hse06_ev": [2.65, 2.87, 3.04, 2.37, 2.6, 2.14]}, {"from_charge": "−1", "to_charge": "0", "above_valence_edge_in_hse06_ev": {"mean": 0.62, "standard_deviation": 0.27, "sites": 6}, "below_conduction_edge_in_hse06_ev": {"mean": 4.59, "standard_deviation": 0.26, "sites": 6}, "above_valence_edge_by_site_in_hse06_ev": [0.75, 0.89, 0.95, 0.37, 0.33, 0.44]}, {"from_charge": "−2", "to_charge": "−1", "above_valence_edge_in_hse06_ev": {"mean": 3.42, "standard_deviation": 0.49, "sites": 6}, "below_conduction_edge_in_hse06_ev": {"mean": 1.79, "standard_deviation": 0.4, "sites": 6}, "above_valence_edge_by_site_in_hse06_ev": [3.57, 3.35, 3.33, 2.56, 4.01, 3.72]}], "u_by_charge_in_hse06_ev": {"0": {"mean": -0.37, "standard_deviation": 0.11, "sites": 6}, "−1": {"mean": 3.2, "standard_deviation": 0.47, "sites": 6}}, "states_in_hse06": [{"charge": "+1", "sites_where_it_is_the_lowest_of_the_charges_tried_somewhere_in_the_gap": 6, "sites_by_unpaired_electrons": {"0": 6}, "bonds_of_the_added_Bi": {"O": {"mean_number": 6.0, "mean_length_angstrom": 2.12}}, "formation_energy_in_r2scan_ev": {"mean": 7.48, "standard_deviation": 0.22, "sites": 6}}, {"charge": "0", "sites_by_where_its_carriers_lie": {"on or beside the defect": 6}, "sites_where_it_is_the_lowest_of_the_charges_tried_somewhere_in_the_gap": 0, "sites_by_unpaired_electrons": {"1": 6}, "sites_by_element_with_most_spin": {"Bi": 4, "O": 2}, "spin_on_the_added_Bi_where_the_state_has_unpaired_electrons": {"mean": 0.21, "standard_deviation": 0.02, "sites": 6}, "bonds_of_the_added_Bi": {"O": {"mean_number": 5.7, "mean_length_angstrom": 2.23}}, "formation_energy_in_r2scan_ev": {"mean": 8.6, "standard_deviation": 0.19, "sites": 6}}, {"charge": "−1", "sites_by_where_its_carriers_lie": {"on or beside the defect": 6}, "sites_where_it_is_the_lowest_of_the_charges_tried_somewhere_in_the_gap": 6, "sites_by_unpaired_electrons": {"0": 6}, "bonds_of_the_added_Bi": {"O": {"mean_number": 5.0, "mean_length_angstrom": 2.28}}, "formation_energy_in_r2scan_ev": {"mean": 9.49, "standard_deviation": 0.42, "sites": 6}}, {"charge": "−2", "sites_by_where_its_carriers_lie": {"on or beside the defect": 6}, "sites_where_it_is_the_lowest_of_the_charges_tried_somewhere_in_the_gap": 6, "sites_by_unpaired_electrons": {"1": 6}, "sites_by_element_with_most_spin": {"Bi": 6}, "spin_on_the_added_Bi_where_the_state_has_unpaired_electrons": {"mean": 0.4, "standard_deviation": 0.09, "sites": 6}, "bonds_of_the_added_Bi": {"O": {"mean_number": 4.3, "mean_length_angstrom": 2.33}, "Zr": {"mean_number": 0.2, "mean_length_angstrom": 3.41}}, "formation_energy_in_r2scan_ev": {"mean": 13.37, "standard_deviation": 0.5, "sites": 6}}], "film": {"cells": 6, "atoms_in_a_cell": {"O": 72, "Zr": 36}, "atoms_of_all_its_cells_by_number_of_bonds_in_r2scan": {"O": {"2": 12, "3": 262, "4": 156, "5": 2}, "Zr": {"5": 6, "6": 79, "7": 109, "8": 21, "9": 1}}, "density_in_r2scan_rvv10_g_per_cm3": 5.51, "static_dielectric_constant_in_r2scan": 21.55, "electronic_dielectric_constant_in_r2scan": 4.72, "gap_in_hse06_ev": 5.21, "gap_in_r2scan_ev": 4.05, "cells_found_to_trap_one_hole_stably_with_nothing_added_in_hse06": "6 of 6", "level_of_that_hole_above_valence_edge_in_hse06_ev": {"mean": 0.97, "standard_deviation": 0.06, "sites": 6}, "cells_found_to_trap_one_electron_stably_with_nothing_added_in_hse06": "6 of 6", "level_of_that_electron_above_valence_edge_in_hse06_ev": {"mean": 4.61, "standard_deviation": 0.12, "sites": 6}}, "run_times": ["a batch of r²SCAN relaxations in our DFT code, 102 runs (108 atoms): 10 to 948 s each on 16 vCPUs (AMD EPYC, Intel Xeon).", "a batch of HSE06 relaxations in our DFT code, 39 runs (108 atoms): 40 to 555 s each on 16 vCPUs (AMD EPYC, Intel Xeon).", "a batch of HSE06 single points in our DFT code, 6 runs (108 atoms): 275 to 304 s each on 16 vCPUs (AMD EPYC)."]}